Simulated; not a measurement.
{"formula": "LaPd4In8", "space_group": "I4/mmm", "property": "plasma frequency and Fermi velocity", "method": {"name": "r²SCAN", "program": "The DFT code and BoltzTraP2 26.3.1", "known_error": "In our tests on 28 metals, its plasma frequencies missed the measured ones by 13% in the median and were mostly too high, most of all in the magnets Fe and FeSn, at 1.7 and 2.6 times the measured."}, "notes": ["BoltzTraP2 interpolated the bands from 1292 irreducible k-points. The sums over the Fermi surface are at 300 K, without spin–orbit coupling. The plasma frequency is Drude's, unscreened. All electrons are taken to have one mean free path λ, which isn't calculated. Correlations that make electrons heavier are left out."], "values": {"plasma_frequency_eV": 4.32, "rms_fermi_velocity_1e5_m_per_s": 6.7, "resistivity_times_mean_free_path_1e-16_ohm_m2": 19.1, "lowest_plasma_frequency_eV": 4.12, "highest_plasma_frequency_eV": 4.42, "resistivity_times_mean_free_path_along_best_axis_1e-16_ohm_m2": 18.6, "resistivity_times_mean_free_path_along_worst_axis_1e-16_ohm_m2": 19.3}, "structure": {"cell": {"a": 9.616, "c": 5.821}, "sites": [["La", "2a", 0, 0, 0], ["Pd", "8f", 0.25, 0.25, 0.25], ["In", "8i", 0.3405, 0, 0], ["In", "8j", 0.2781, 0.5, 0]], "relaxed_in": "r²SCAN", "starting_structure": "a calculated one from the Alexandria database"}, "ground_state": {"method": "r²SCAN", "program": "dft", "energy_above_hull_meV_per_atom": 64, "magnetic_order": "none"}, "notes_on_the_results": {"notes": ["The plasma frequency is 4.42 eV in the ab plane and 4.12 along c, with a root mean square of 4.32. On their own k-mesh, these sums have 0.33 states per eV and atom at the Fermi level.", "The resistivity times λ is 19.3 × 10⁻¹⁶ Ω m² in the ab plane and 18.6 along c, with a harmonic mean of 19.1."]}, "run_times": {"this_property": ["r²SCAN single point with band energies (13 atoms, 160 k-points, bands at 42 k-points): 42 s on 4 vCPUs (Intel Xeon).", "r²SCAN single point with band energies, 8 runs (13 atoms, 160 k-points): from 14 s (bands at 84 k-points) to 1.9 min (bands at 1,292 k-points) on 16 vCPUs (Intel Xeon), summing to 8.0 min.", "BoltzTraP2, band interpolation and Boltzmann transport, 5 runs (13 atoms, 6 bands): from 6 s (42 irreducible k-points) to 15 s (1,292 irreducible k-points) on 4 vCPUs (Intel Xeon), summing to 47 s.", "Together these used 2.2 vCPU-hours."]}}